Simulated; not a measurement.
{"formula": "Sr2Zn5In", "space_group": "Cmcm", "property": "orbital make-up of the electronic states", "method": {"name": "r²SCAN, with Löwdin's projections of the states", "program": "our DFT code", "known_error": "In our tests on 61 crystals, our DFT code and VASP agreed within 0.05 eV on a centre and 1 point on a share nine times in ten, but another choice of orbitals often changes a share by 10 to 60% of itself, and typically moves a centre by 0.1 eV, or by 0.3 for an early metal's d and 0.7 for a metal's p."}, "notes": ["Our DFT code projects the states on free atoms' orbitals, made orthogonal by Löwdin's method, and our own script averages over energy, so counts and shares are approximate.", "A shell's centre is the mean energy of the middle 80% of its filled states, over all its element's atoms, and its marks are the means around their 10% and 90% points. Its count includes its share of the bonds, so a formally empty shell has one too.", "In our tests against measurement (in arXiv:1505.05245 and arXiv:2007.11150), r²SCAN put the d states of Zn and Cd 1.6 to 3.2 eV too high.", "Energies are from the Fermi level, and states are counted down to −17 eV. A shell may have gaps between its marks, so its centre is a mean and needn't be a level. Weight in a distant band can pull a mark far out, and the centre too.", "Densities of states are of both spins, and are converged to about 5%, except beside narrow peaks and in dips. Those at the Fermi level are averaged over about 0.1 eV, so beside a steep edge they take in its tail.", "The empty d shell of Sr is projected on for the shares, and not for the counts.", "The d shell of Sr is wide enough to take in part of the neighbours' states, so its weight at the Fermi level can be too high.", "These states are calculated without spin–orbit coupling, which would split In 5p."], "caution": "Some of these results are doubtful; see the notes after them.", "values": {"filled_shells": {"Zn 3d": {"electrons_per_atom": 10.0, "centre_eV": -7.34, "lower_mark_eV": -7.8, "upper_mark_eV": -6.9}, "In 5s": {"electrons_per_atom": 1.7, "centre_eV": -5.43, "lower_mark_eV": -7.4, "upper_mark_eV": -2.3}, "In 5p": {"electrons_per_atom": 3.3, "centre_eV": -1.58, "lower_mark_eV": -4.4, "upper_mark_eV": -0.3}}, "states_at_the_fermi_level_per_eV_per_atom": 0.54, "mean_states_per_eV_per_atom_in_ranges_from_the_fermi_level": {"−1.5 to 0 eV": 0.47, "−0.3 to 0 eV": 0.59, "0 to 0.3 eV": 0.55, "0 to 1.5 eV": 0.37}, "shares_at_the_fermi_level_percent": {"Sr 4d": 39, "In 5p": 18, "Zn 3d": 1, "In 5s": 1, "the rest": 42}, "states_at_the_fermi_level_per_eV_per_atom_of_its_element": {"Sr 4d": 0.83, "Zn 3d": 0.007, "In 5s": 0.027, "In 5p": 0.76}}, "structure": {"cell": {"a": 4.541, "b": 16.991, "c": 9.377}, "sites": [["Sr", "4a", 0, 0, 0], ["Sr", "4c", 0, 0.2071, 0.25], ["Zn", "4c", 0, 0.397, 0.25], ["Zn", "8f", 0, 0.1818, 0.6113], ["Zn", "8f", 0, 0.3437, 0.5091], ["In", "4c", 0, 0.5609, 0.25]], "relaxed_in": "r²SCAN", "starting_structure": "a calculated one from the Alexandria database"}, "ground_state": {"method": "r²SCAN", "program": "our DFT code", "energy_above_hull_meV_per_atom": 56, "magnetic_order": "none"}, "notes_on_the_results": {"notes": ["Within 1.5 eV of the Fermi level the density of states, per eV and atom and averaged over about 0.1 eV, is highest (0.61) at −0.25 eV. It stays above half of that from −1.43 to +0.93 eV. Within 1.5 eV of the Fermi level it is lowest (0.22) at the upper end of that range.", "The rest of the states lies in shells that aren't named, such as most elements' outer s, or in no orbital, as between the atoms. At the Fermi level it is so large that the named shells are a poor description. Most metals' empty p shells aren't projected on, so their neighbours' counts and shares take in part of that weight."]}, "run_times": {"this_property": ["Our DFT code, r²SCAN single point with density of states, 2 runs (16 atoms, 256 k-points, 1,575-point k-mesh for the density of states): 73 to 79 s each on 16 vCPUs (AMD EPYC).", "Of these, the runs added for the analysis of the shells (methods run: r²SCAN) used 21 vCPU-minutes.", "Of these, the runs added for the analysis of the Fermi level (methods run: r²SCAN) used 19 vCPU-minutes.", "A calculation may also rest on runs that weren't added for it."]}}